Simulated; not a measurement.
{"subject": "InP with Ge on 6.25% of the In sites (1.2×10²¹ cm⁻³)", "series": ["Dopants on 6.25% of the In sites of InP (1.2×10²¹ cm⁻³)", "Ge on In in InP"], "host": {"name": "InP", "space_group": "F-43m", "conventional_vectors_ang": {"a": [5.886, 0.0, 0.0], "b": [0.0, 5.886, 0.0], "c": [0.0, 0.0, 5.886]}, "about": "Its lattice was relaxed beforehand in our DFT code, with r²SCAN+rVV10.", "conduction_edge_at": "Γ", "valence_edge_at": "Γ"}, "cell": {"about": "One neutral dopant in a periodic cell with the undoped lattice, so the dopants form an ordered array, all of them substitutional, with no pairs, clusters or compensating defects. It doesn't show whether so much can be dissolved, or how much of it would be active in a real sample. In particular, one neutral dopant can't form a negative DX centre by taking another's electron.", "formula": "In15P16Ge", "nearest_dopants_apart_ang": 10.2, "vectors_ang": [[-5.886, 5.886, 5.886], [5.886, -5.886, 5.886], [5.886, 5.886, -5.886]]}, "structure": {"method": "r²SCAN in VASP 6.6.1 (our patched build), on a k-mesh of 3×3×3, through Γ, with our own optimiser. PBEsol first relaxed 6 starts with no symmetry in a cell of 64 atoms: the dopant on its site, with its neighbours moved out or in, with a bond broken in either of two ways, and shaken. r²SCAN then relaxed the lowest few there, each with the symmetry that it nearly had, and the best once more with no symmetry and a bond stretched. The lowest, and up to three others that might be lower at this concentration, were then relaxed in this cell. A form with less symmetry is taken only if it's lower by about 0.03 eV. In r²SCAN, a dopant whose valence differs from the replaced atom's began with a moment, and unless one is given lost it, or was lower without it. A hybrid's own relaxation, which wasn't run, might trap a carrier that this leaves free.", "site": "In site, beside 4 P", "point_group": "-43m", "keeps_the_site's_symmetry": true, "dopant's_move_ang": 0.0, "bonds_ang": ["P 2.448", "P 2.448", "P 2.448", "P 2.448"], "the_replaced_atom's_bonds_ang": ["P 2.549", "P 2.549", "P 2.549", "P 2.549"], "atoms_near_the_dopant_ang": ["Ge 0.000 0.000 0.000", "P 1.414 -1.414 -1.414", "P -1.414 1.414 -1.414", "P -1.414 -1.414 1.414", "P 1.414 1.414 1.414", "In 0.010 -2.927 2.927", "In 0.010 2.927 -2.927", "In -2.927 0.010 2.927", "In -2.927 2.927 0.010", "In -0.011 -2.927 -2.927", "In 2.927 0.010 -2.927", "In 2.927 -2.927 0.010", "In -2.927 -0.011 -2.927", "In -2.927 -2.927 -0.011", "In 2.927 2.927 -0.011", "In 2.927 -0.011 2.927", "In -0.010 2.927 2.927"]}, "lattice_strain": {"method": "r²SCAN in VASP 6.6.1 (our patched build): the doped cell's stress, less the undoped cell's and corrected for the plane waves' cutoff and the forces left on its atoms, over the host's stiffness. This is the strain that would free the cell, to first order, averaged over the dopant's orientations. It includes the free carriers' own effect. The bands below are at the undoped lattice, and the gap's further change is the undoped host's under this strain, in r²SCAN.", "known_error": "Against measured lattices, for 17 dopants in Si, Ge, diamond, GaAs, GaSb and two oxides, the median error in the strain over the dopants' density was 0.25 Å³, or 9%, with every sign right, which passed our check. In those oxides, Nb's in SrTiO₃ was 1% too large, and Sn's in In₂O₃ 37% too small. It has no layered host.", "mean_linear_strain_percent": -0.163, "linear_strain_over_the_dopants'_density_ang3": -1.33, "gap's_further_change_eV": 0.029}, "bands": {"method": "Each method is a self-consistent run in VASP 6.6.1 (our patched build) on the structure above, with a Gaussian smearing of 0.08 eV and no spin–orbit coupling. Our own script unfolds its orbitals by projecting them on the host's Bloch states. A doped cell's band edge is where most of the weight of the host's edge state has gone, so the dopant's own states may lie in the gap beyond it. Where the dopant splits degenerate states, an edge or valley is the mean of those that fold onto one k-point of the cell. Changes are from the same cell with no dopant, and an edge's own shift is against the mean potential at the cores of the host's atoms beyond the dopant's neighbours. A share on an atom is that of the weight within all the atoms' spheres. Carriers count as free where over half of their orbital (or 35%, if that gives a whole number of them) lies on the host's few states nearest the edge, or nearly all on its nearest dozen, and the edge itself holds some. Two filled orbitals that share one such state evenly count as one. The plane waves reach 430 eV, with the PAW files Ge_d_GW, In_d_GW and P_GW. Levels are from the doped cell's valence edge, and their ranges are over the k-points that were run. The dopant's own are the states with over a quarter of their weight on it, within the energies that were looked at. For these levels, an edge that isn't well defined is taken as the undoped cell's, aligned by the potential at the cores, or, in a cell with no free carriers or partly filled band, as its lowest empty level, if that is higher.", "known_error": "Which of a dopant's carriers are bound, and its own levels, weren't checked against measurements, and one dopant in a cell can't be a mixture of charge states. Mo on 6.25% of In₂O₃'s In sites has no free electrons here in HSE06, though measured Mo-doped films have 2 to 5×10²⁰ cm⁻³. In our tests on F in ZnO and Al in Si, a cutoff of 620 eV with finer grids moved the meta-GGAs' change of gap, Fermi level and mass by at most 1%. For Al in 54 atoms of Si, a finer k-mesh moved HSE06's by 3%, 1% and under 1%. The array's shape matters. For 147 dopants in two shapes of cell, scaled to one concentration, r²SCAN's change of gap differed by a median of 0.012 eV (28% of it), and for one in ten by over 0.04 eV, or more than its own size. ", "HSE06, a screened hybrid": {"k_mesh": "2×2×2, shifted off Γ", "spin": "It was started with a moment, and the array's moments are all parallel. An edge's level is the two spins' mean.", "outcome": "The dopant mixes so strongly with the host's conduction band that its electrons are neither clearly free nor clearly bound, so they are given no number, Fermi level or mass.", "moment_bohr_magnetons": {"in_the_dopant's_sphere": 0.08, "in_its_neighbours'": 0.16}, "undoped_gap_eV": 1.393, "conduction_edge": {"note": "It isn't well defined, since the dopant spreads its weight over levels that lie well apart.", "split_in_the_majority_spin_between": [{"shift_eV": -0.404, "weight_percent": 79}, {"shift_eV": 0.872, "weight_percent": 19}]}, "valence_edge": {"shift_eV": -0.058, "weight_kept_percent": 98, "on_the_dopant_percent": 0.7, "minority_spin_over_majority_eV": 0.02}}, "r²SCAN, a meta-GGA": {"k_mesh": "6×6×6, shifted off Γ", "spin": "It was started with a moment, and the array's moments are all parallel. An edge's level is the two spins' mean.", "outcome": "The dopant mixes so strongly with the host's conduction band that its electrons are neither clearly free nor clearly bound, so they are given no number, Fermi level or mass.", "moment_bohr_magnetons": {"in_the_dopant's_sphere": 0.02, "in_its_neighbours'": 0.04}, "conduction_edge": {"note": "It isn't well defined, since the dopant spreads its weight over levels that lie well apart.", "split_in_the_majority_spin_between": [{"shift_eV": -0.315, "weight_percent": 83}, {"shift_eV": 0.869, "weight_percent": 15}]}, "valence_edge": {"shift_eV": -0.065, "weight_kept_percent": 98, "on_the_dopant_percent": 0.6, "minority_spin_over_majority_eV": 0.005}}, "TASK, a meta-GGA made for band gaps": {"k_mesh": "6×6×6, shifted off Γ", "spin": "It was started with a moment, and the array's moments are all parallel. An edge's level is the two spins' mean.", "outcome": "The dopant mixes so strongly with the host's conduction band that its electrons are neither clearly free nor clearly bound, so they are given no number, Fermi level or mass.", "moment_bohr_magnetons": {"cell": 0.82, "in_the_dopant's_sphere": 0.17, "in_its_neighbours'": 0.26}, "conduction_edge": {"note": "It isn't well defined, since the dopant spreads its weight over levels that lie well apart.", "split_in_the_majority_spin_between": [{"shift_eV": -0.536, "weight_percent": 65}, {"shift_eV": 0.556, "weight_percent": 33}]}, "valence_edge": {"shift_eV": -0.058, "weight_kept_percent": 98, "on_the_dopant_percent": 0.6, "minority_spin_over_majority_eV": 0.034}, "impurity_bands_in_the_gap": [{"spin": "majority", "mean_eV": 1.84, "range_eV": [1.36, 1.96], "filled_percent": 91, "on_the_dopant_percent": 25, "on_its_neighbours_percent": 41, "can_hold_electrons": 1}], "energies_looked_at_eV": [-1.1, 5.2]}, "LAK, a meta-GGA made for gaps and bonding": {"k_mesh": "6×6×6, shifted off Γ", "spin": "It was started with a moment, and the array's moments are all parallel. An edge's level is the two spins' mean.", "outcome": "The dopant mixes so strongly with the host's conduction band that its electrons are neither clearly free nor clearly bound, so they are given no number, Fermi level or mass.", "moment_bohr_magnetons": {"cell": 0.79, "in_its_neighbours'": 0.24}, "conduction_edge": {"note": "It isn't well defined, since the dopant spreads its weight over levels that lie well apart.", "split_in_the_majority_spin_between": [{"shift_eV": -0.443, "weight_percent": 71}, {"shift_eV": 0.63, "weight_percent": 27}]}, "valence_edge": {"shift_eV": -0.057, "weight_kept_percent": 98, "on_the_dopant_percent": 0.7, "minority_spin_over_majority_eV": 0.029}}}, "run_times": ["PBEsol relaxation of a doped cell in VASP, 6 runs (64 atoms): 117 to 239 s each on 16 vCPUs (AMD EPYC, Intel Xeon).", "r²SCAN relaxation of a doped cell in VASP, 3 runs (64 atoms): 1,149 to 4,690 s each on 32 vCPUs (AMD EPYC, Intel Xeon).", "r²SCAN relaxation of a doped cell in VASP, 2 runs (32 atoms): 418 to 604 s each on 16 vCPUs (AMD EPYC).", "r²SCAN bands of the doped cell in VASP (32 atoms): 1,029 s on 16 vCPUs (AMD EPYC).", "r²SCAN stress of the doped cell in VASP (32 atoms): 2,657 s on 32 vCPUs (AMD EPYC).", "r²SCAN stress of the undoped cell in VASP (32 atoms): 1,008 s on 16 vCPUs (AMD EPYC).", "r²SCAN bands of the doped cell in VASP (32 atoms): 1,243 s on 32 vCPUs (AMD EPYC).", "r²SCAN bands of the undoped cell in VASP (32 atoms): 422 s on 32 vCPUs (AMD EPYC).", "r²SCAN bands of the undoped cell with carriers in a uniform background in VASP (32 atoms): 558 s on 32 vCPUs (AMD EPYC).", "TASK bands of the doped cell in VASP (32 atoms): 1,327 s on 32 vCPUs (AMD EPYC).", "TASK bands of the undoped cell in VASP (32 atoms): 910 s on 32 vCPUs (AMD EPYC).", "LAK bands of the doped cell in VASP (32 atoms): 1,208 s on 32 vCPUs (AMD EPYC).", "LAK bands of the undoped cell in VASP (32 atoms): 637 s on 32 vCPUs (AMD EPYC).", "HSE06 bands of the doped cell in VASP (32 atoms): 3,550 s on 32 vCPUs (AMD EPYC).", "HSE06 bands of the undoped cell in VASP (32 atoms): 1,386 s on 32 vCPUs (Intel Xeon).", "HSE06 bands of the undoped cell with carriers in a uniform background in VASP (32 atoms): 1,851 s on 32 vCPUs (AMD EPYC)."]}